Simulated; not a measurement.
{"formula": "Tl2GeO3", "space_group": "Cmc2_1", "property": "lattice thermal conductivity", "of": {"temperature_K": 300}, "method": {"name": "the phonons' Boltzmann equation with three-phonon, four-phonon and isotope scattering, and wave-like tunnelling between branches, on forces from r²SCAN+rVV10", "program": "The DFT code, phono3py 4.13 and FourPhonon 1.3, with our own scripts for the force constants", "known_error": "In our test of r²SCAN+rVV10 near 300 K on 14 crystals of layers or chains, and none of molecules, it was typically a factor of 1.4 from the measured value, and mostly too high."}, "notes": ["The crystal is taken as perfectly ordered, and any mixing of its elements on one kind of site, as in a solid solution, would usually lower the conductivity, and greatly if their masses differ widely.", "The conductivity is a mean over directions, for the perfect lattice as it is at 0 K, whether or not that survives to this temperature.", "The force constants were fitted to the forces in 118 randomly displaced supercells, with Born charges found by perturbation theory with r²SCAN.", "The strongest bonds set the cubic forces' share, which says little of a loosely held atom.", "The carriers' medians are weighted by the heat that each mode carries, and that of the free path needn't be the product of the other two. These medians follow whichever modes still carry the heat, so more scattering can raise them.", "Branches are counted from the lowest at each wavevector.", "The phonons' mesh has 726 wavevectors, and a listed mode's share of the heat is that of all its equivalent wavevectors together. The modes nearest Γ also stand for the longer waves that the mesh misses, so their shares, and those of the lowest frequencies, depend on the mesh. The four-phonon rates are sampled at random, so the lifetime and share of a mode that is scattered mostly that way can be far off.", "Tunnelling between branches is in the conductivity, and is left out of the shares of the heat and of the medians.", "Wavevectors q are in the reciprocal axes of the conventional cell.", "The vibrations are calculated without spin–orbit coupling, which can shift them with such heavy atoms.", "The remaining notes are on the crystal's structure and ground state.", "The gap in r²SCAN+rVV10 is typically 20 to 30% too narrow, by our tests.", "With spin–orbit coupling a gap in r²SCAN+rVV10 is usually too narrow, so it needn't be nearer the real one than the gap without."], "caution": "Some of these results are doubtful; see the notes after them.", "values": {"conductivity_W_per_m_K": 1.2, "conductivity_by_axis_W_per_m_K": {"a": null, "b": null, "c": 1.7}, "isotopically_pure_conductivity_W_per_m_K": 1.2, "conductivity_in_100_nm_grains_W_per_m_K": 0.93, "frequency_below_which_heat_is_carried_in_100_nm_grains_cm-1": {"50%": 33, "90%": 276}, "percent_of_heat_by_the_lowest_three_branches_in_100_nm_grains": 58, "lattice_thermal_diffusivity_mm2_per_s": 0.6, "isochoric_heat_capacity_MJ_per_m3_K": 1.93, "heat_carriers": {"median_free_path_nm": 16, "median_speed_km_per_s": 1.4, "median_lifetime_ps": 12, "percent_of_heat_capacity_that_carries_half_the_heat": 0.97}, "frequency_below_which_heat_is_carried_cm-1": {"50%": 26, "90%": 261}, "percent_of_heat_by_frequency_cm-1": {"0 to 50": 73, "50 to 100": 7, "100 to 150": 4, "150 to 200": 3, "200 to 250": 1, "250 to 300": 5, "300 to 350": 1, "350 to 400": 1, "over 400": 4}, "percent_of_heat_by_branch": {"1": 17, "2": 27, "3": 23, "4": 3, "5": 4, "6": 1, "7 to 36": 26}, "modes_that_carry_the_most_heat": [{"branch": 3, "at": "q = (0, 1/11, 0)", "equivalent_wavevectors": 2, "frequency_cm-1": 13, "speed_km_per_s": 2.3, "lifetime_ps": 88, "percent_of_heat": 4.1}, {"branch": 2, "at": "q = (0, 0, 1/11)", "equivalent_wavevectors": 2, "frequency_cm-1": 11, "speed_km_per_s": 1.7, "lifetime_ps": 110, "percent_of_heat": 3.3}, {"branch": 3, "at": "q = (0, 0, 1/11)", "equivalent_wavevectors": 2, "frequency_cm-1": 18, "speed_km_per_s": 2.8, "lifetime_ps": 36, "percent_of_heat": 2.8}, {"branch": 3, "at": "q = (0, 1/11, 1/11)", "equivalent_wavevectors": 4, "frequency_cm-1": 22, "speed_km_per_s": 2.6, "lifetime_ps": 24, "percent_of_heat": 2.8}, {"branch": 2, "at": "q = (0, 1/11, 0)", "equivalent_wavevectors": 2, "frequency_cm-1": 10, "speed_km_per_s": 1.8, "lifetime_ps": 86, "percent_of_heat": 2.4}, {"branch": 2, "at": "q = (1/3, 0, 1/11)", "equivalent_wavevectors": 4, "frequency_cm-1": 14, "speed_km_per_s": 1.6, "lifetime_ps": 42, "percent_of_heat": 2.0}, {"branch": 3, "at": "q = (1/3, 1/11, 1/11)", "equivalent_wavevectors": 8, "frequency_cm-1": 26, "speed_km_per_s": 2.2, "lifetime_ps": 13, "percent_of_heat": 1.9}, {"branch": 1, "at": "q = (1/3, 1/11, 0)", "equivalent_wavevectors": 4, "frequency_cm-1": 11, "speed_km_per_s": 1.2, "lifetime_ps": 62, "percent_of_heat": 1.7}], "heat_capacity_weighted_anharmonic_linewidth_percent_of_frequency": 5.6, "cubic_forces_at_classical_thermal_displacements_percent_of_harmonic": 18, "four_phonon_percent_of_heat_carrying_phonons_scattering": 19, "tunnelling_percent_of_conductivity": 15}, "structure": {"cell": {"a": 15.746, "b": 5.45, "c": 4.971}, "sites": [["Tl", "8b", 0.1617, 0.2326, 0], ["Ge", "4a", 0, 0.3117, 0.4709], ["O", "4a", 0, 0.3814, 0.1136], ["O", "8b", 0.0971, 0.1826, 0.542]], "relaxed_in": "r²SCAN+rVV10", "starting_structure": "a calculated one from the Alexandria database"}, "ground_state": {"method": "r²SCAN+rVV10", "program": "dft", "energy_above_hull_meV_per_atom": 5, "magnetic_order": "none"}, "notes_on_the_results": {"notes": ["The lowest value by direction isn't settled, since much of it is tunnelling between modes, which this method overestimates across weakly bound layers or chains. So only the highest counts as a value.", "The conductivity would be 23% higher without four-phonon scattering, and 1% lower in the relaxation-time approximation.", "Our own correction for the longest sound waves, which phono3py's mesh samples poorly, gives 11% of the conductivity.", "The grains' walls are taken to scatter every phonon. The conductivity in grains includes 0.18 W/(m K) of tunnelling, which was calculated again with the walls' scattering added to the modes' widths.", "Tunnelling isn't calculated again for the mean values without four-phonon scattering and with one isotope of each element, but is held at 0.17 W/(m K).", "By the fitted force constants, the lowest optical mode at Γ is 43 cm⁻¹, moving the atoms mostly along b, with 97% of its kinetic energy on Tl; and the lowest mode of the waves that double the cell, at the zone-boundary point q = (1, 0, 0), is 18 cm⁻¹, moving the atoms mostly along b, with 72% of its kinetic energy on Tl, 17% on Ge and 11% on O. Under 40 cm⁻¹ the fit can be off by tens of cm⁻¹, and can hide a weak instability. A mode can be low because its atoms are heavy, so these shares needn't show which atom is held most loosely.", "At 300 K its phonons are strongly damped. Heat then also shifts their frequencies, which is left out, and can change the value by a third or more.", "A separate calculation of its harmonic spectrum, by frozen waves, found no imaginary mode at its own wavevectors."]}, "run_times": {"this_property": ["Drawing of randomly displaced supercells: 2 s on 4 vCPUs (AMD EPYC).", "r²SCAN+rVV10 single point, 98 runs: from 4 s (36 atoms, 2×2×2 k-mesh) to 28 s (60 atoms, 4 k-points) on 16 vCPUs, summing to 12 min.", "r²SCAN+rVV10 single point, 24 runs: from 7 s (36 atoms, 6 k-points) to 11 s (48 atoms, 4 k-points) on 4 vCPUs (AMD EPYC), summing to 3.5 min.", "r²SCAN DFPT permittivity and Born charges with their ground state (12 atoms, 48 k-points, further k-points of its own for the field's response): 10 s on 16 vCPUs (AMD EPYC).", "phono3py and FourPhonon, phonon Boltzmann transport with three-phonon scattering and randomly sampled four-phonon processes, after a fit of force constants to given forces (12 atoms, 726 three-phonon q-points): 3.3 min on 16 vCPUs (AMD EPYC).", "Together these used 4.5 vCPU-hours."]}}